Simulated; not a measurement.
{"formula": "La2IrGe2", "space_group": "C2/m", "property": "magnetic ground state among collinear orders", "method": {"name": "r²SCAN", "program": "dft", "known_error": "On metals with no moment on V to Ni or in an f shell in our tests, it told rightly whether a magnet has a net moment or is an antiferromagnet in 4 of 7, gave moments to 7 of 18 that have no magnetic order, and made weak magnets' moments several times too large. Its competing phases and elements may have used any of our builds. Put on one zero, their energies agreed within 0.13 meV per atom in nine of ten, but about one magnetic run in fifty ended in another state."}, "notes": ["The values leave out spin–orbit coupling."], "values": {"magnetic_order": "none", "kind_of_order_is_decided_in_this_method": true, "net_moment_μB_per_formula_unit": 0.0}, "structure": {"cell": {"a": 11.289, "b": 4.32, "c": 11.306, "beta": 118.04}, "sites": [["La", "4i", 0.0977, 0, 0.391], ["La", "4i", 0.2931, 0, 0.8566], ["Ir", "4i", 0.4481, 0, 0.1945], ["Ge", "4i", 0.0465, 0, 0.9179], ["Ge", "4i", 0.3874, 0, 0.3849]], "relaxed_in": "r²SCAN", "starting_structure": "a calculated one from the Alexandria database"}, "ground_state": {"method": "r²SCAN", "program": "dft", "energy_above_hull_meV_per_atom": 0}, "notes_on_the_results": {"notes": ["No lower state came from starting with parallel or opposed spins."]}}